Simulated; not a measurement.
{"formula": "Y2RhGa8", "space_group": "P4/mmm", "property": "Bader charges", "method": {"name": "r²SCAN, with Bader's analysis of the density", "program": "our DFT code", "known_error": "In our tests on over 100 crystals, our DFT code's and VASP's mean charges of an element differed by 0.01 e in the median, and by about 0.3 e at most, in perchlorates, where our DFT code's match a calculation with all the electrons."}, "notes": ["Sites are numbered by element in the order of the structure's list, and are given only where an element's atoms differ by 0.05 e or more.", "A Bader charge is not an oxidation state: in a salt it's usually smaller, and in an alloy it also counts how the atoms share the space.", "Our own script averages the atoms' charges, and gives any maximum of the density on a bond between two like atoms of a non-metal or metalloid to those atoms.", "Electrons between the atoms, as in an electride, count as an atom's unless the density has a maximum there."], "structure": {"cell": {"a": 4.271, "c": 11.079}, "sites": [["Y", "2g", 0, 0, 0.3089], ["Rh", "1a", 0, 0, 0], ["Ga", "2e", 0, 0.5, 0.5], ["Ga", "2h", 0.5, 0.5, 0.3028], ["Ga", "4i", 0, 0.5, 0.1215]], "relaxed_in": "r²SCAN", "starting_structure": "a calculated one from the Alexandria database"}, "values": {"mean_charges_e": {"Y": 1.5, "Rh": -1.08, "Ga": -0.24}, "charges_of_unlike_sites_e": {"Ga1": -0.5, "Ga2": -0.52, "Ga3": 0.03}, "mean_basin_volumes_Å3": {"Y": 15.1, "Rh": 19.6, "Ga": 19.0}}, "ground_state": {"method": "r²SCAN", "program": "our DFT code", "energy_above_hull_meV_per_atom": 32, "magnetic_order": "none"}, "run_times": {"this_property": ["Our DFT code, r²SCAN single point with Bader charges (11 atoms, 432 k-points): 33 s on 4 vCPUs (AMD EPYC)."]}}